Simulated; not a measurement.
{"formula": "Y8SiP3Se4", "space_group": "R-3m", "property": "orbital make-up of the electronic states", "method": {"name": "r²SCAN, with Löwdin's projections of the states", "program": "our DFT code", "known_error": "In our tests on 61 crystals, our DFT code and VASP agreed within 0.05 eV on a centre and 1 point on a share nine times in ten, but another choice of orbitals often changes a share by 10 to 60% of itself, and typically moves a centre by 0.1 eV, or by 0.3 for an early metal's d and 0.7 for a metal's p."}, "notes": ["Our DFT code projects the states on free atoms' orbitals, made orthogonal by Löwdin's method, and our own script averages over energy, so counts and shares are approximate.", "A shell's centre is the mean energy of the middle 80% of its filled states, over all its element's atoms, and its marks are the means around their 10% and 90% points. Its count includes its share of the bonds, so a formally empty shell has one too.", "Energies are from the Fermi level, and states are counted down to −17 eV. A shell may have gaps between its marks, so its centre is a mean and needn't be a level. Weight in a distant band can pull a mark far out, and the centre too.", "Densities of states are of both spins, and are converged to about 5%, except beside narrow peaks and in dips. Those at the Fermi level are averaged over about 0.1 eV, so beside a steep edge they take in its tail.", "The rest of the states lies in shells that aren't named, such as most elements' outer s, or in no orbital, as between the atoms. Most metals' empty p shells aren't projected on, so their neighbours' counts and shares take in part of that weight.", "The d shell of Y is wide enough to take in part of the neighbours' states, so its weight in the filled states and at the Fermi level can be too high.", "These states are calculated without spin–orbit coupling, which would split Se 4p."], "structure": {"cell": {"a": 8.1, "c": 20.095}, "sites": [["Y", "6c", 0, 0, 0.257], ["Y", "18h", 0.1667, 0.8333, 0.5895], ["Si", "3a", 0, 0, 0], ["P", "9e", 0.5, 0, 0], ["Se", "3b", 0, 0, 0.5], ["Se", "9d", 0.5, 0, 0.5]], "relaxed_in": "r²SCAN", "starting_structure": "a calculated one from the Alexandria database"}, "values": {"filled_shells": {"Y 4d": {"electrons_per_atom": 2.0, "centre_eV": null, "lower_mark_eV": null, "upper_mark_eV": -0.7}, "Si 3p": {"electrons_per_atom": 3.3, "centre_eV": -1.97, "lower_mark_eV": -3.6, "upper_mark_eV": -1.5}, "P 3p": {"electrons_per_atom": 4.0, "centre_eV": -3.31, "lower_mark_eV": -4.5, "upper_mark_eV": -2.6}, "Se 4p": {"electrons_per_atom": 4.7, "centre_eV": -4.65, "lower_mark_eV": -5.6, "upper_mark_eV": -3.4}}, "states_at_the_fermi_level_per_eV_per_atom": 0.31, "mean_states_per_eV_per_atom_in_ranges_from_the_fermi_level": {"−1.5 to 0 eV": 0.14, "−0.3 to 0 eV": 0.26, "0 to 0.3 eV": 0.34, "0 to 1.5 eV": 0.43}, "shares_at_the_fermi_level_percent": {"Y 4d": 83, "Se 4p": 6, "P 3p": 4, "Si 3p": 2, "the rest": 5}, "states_at_the_fermi_level_per_eV_per_atom_of_its_element": {"Y 4d": 0.51, "Si 3p": 0.11, "P 3p": 0.065, "Se 4p": 0.072}}, "ground_state": {"method": "r²SCAN", "program": "our DFT code", "energy_above_hull_meV_per_atom": 0, "magnetic_order": "none"}, "notes_on_the_results": {"notes": ["Part of Y 4d lies far down, among the s bands, which pull its lower mark down to −9.4 eV, and can pull its centre too, which comes out at −3.57 eV, so neither is given as a value.", "Within 1.5 eV of the Fermi level the density of states, per eV and atom and averaged over about 0.1 eV, is highest (0.68) at the upper end of that range. Within 1.5 eV of the Fermi level it is lowest (0.036) at −1.20 eV."]}, "run_times": {"this_property": ["Our DFT code, r²SCAN single point with density of states (16 atoms, 6×6×6 k-mesh, 10×10×10 k-mesh for the density of states): 38 s on 16 vCPUs (AMD EPYC)."]}}